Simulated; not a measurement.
{"formula": "CsRb(SeH)2", "space_group": "I4/m", "property": "effective masses", "method": {"name": "r²SCAN+rVV10 without spin–orbit coupling or phonons, as the bare bands' conductivity masses, averaged over each edge's carriers at 300 K", "program": "The DFT code and BoltzTraP2 26.3.1", "known_error": "In our tests against HSE06 with spin–orbit coupling, r²SCAN's mean masses were 8% off for the electrons of 12 semiconductors and 13% off for the holes of nine, which were mostly too light."}, "notes": ["A carrier's mass is the harmonic mean over directions.", "The distance to the next band is the least at one k-point, among the states within 0.1 eV of the edge.", "The remaining notes are on the crystal's structure and ground state.", "The gap in r²SCAN+rVV10 is typically 20 to 30% too narrow, by our tests."], "values": {"electron_mass_mₑ": 0.42, "electron_masses_by_direction_mₑ": {"in the ab plane": 0.36, "along c": 0.63}, "electron_density_of_states_mass_mₑ": 0.48, "effective_density_of_conduction_states_at_300_K_per_cm3": 8.3e+18, "conduction_bottom_at": "Γ", "distance_to_the_next_conduction_band_eV": 0.0, "hole_mass_mₑ": 1.0, "hole_masses_by_direction_mₑ": {"in the ab plane": 2.1, "along c": 0.51}, "hole_density_of_states_mass_mₑ": 1.2, "effective_density_of_valence_states_at_300_K_per_cm3": 3.4e+19, "valence_top_at": "Γ", "distance_to_the_next_valence_band_eV": 0.08}, "structure": {"cell": {"a": 8.267, "c": 9.203}, "sites": [["Cs", "4d", 0, 0.5, 0.25], ["Rb", "4e", 0, 0, 0.2431], ["H", "8h", 0.2504, 0.4216, 0], ["Se", "8h", 0.242, 0.7503, 0]], "relaxed_in": "r²SCAN+rVV10", "starting_structure": "a calculated one, made by putting other elements into a structure from the Materials Project or the Crystallography Open Database and relaxing it with the learned potential PET-OMat"}, "ground_state": {"method": "r²SCAN+rVV10", "program": "dft", "energy_above_hull_meV_per_atom": 7, "magnetic_order": "none"}, "run_times": {"this_property": ["r²SCAN+rVV10 single point with band energies (12 atoms, 3×3×3 k-mesh, bands at 32 k-points): 22 s on 4 vCPUs (Intel Xeon).", "r²SCAN+rVV10 single point with band energies, 5 runs (12 atoms, 3×3×3 k-mesh): from 6 s (bands at 197 k-points) to 18 s (bands at 256 k-points) on 16 vCPUs, summing to 65 s.", "BoltzTraP2, band interpolation and Boltzmann transport (12 atoms, 9 bands, 604 irreducible k-points): 15 s on 4 vCPUs (Intel Xeon).", "Together these used 20 vCPU-minutes."]}}